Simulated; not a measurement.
{"material": "amorphous Ti₈₂Al₁₈ oxide", "family": "optical oxide films and glasses", "design": {"base": "Ti", "second": "Al", "second_percent": 18, "third": null, "third_percent": 0, "fourth": null, "fourth_percent": 0}, "nominal_atomic_percent": {"Al": 6.19, "O": 65.64, "Ti": 28.18}, "method": "One cell of this glass, which learned potentials quenched from the melt and DFT then relaxed. One cell's values scatter about the glass's. Springs kept the hot anions from pairing. So fast a quench leaves more disorder than a real glass has, and the composition may really crystallise or unmix. VASP then calculated the cells in r²SCAN+rVV10 at one k-point, without spin. A cell counts as relaxed if no force is over 0.15 eV/Å. A learned potential proposes how the ions follow a strain or a field, and directions in which it slides are pinned. That can leave one cell's modulus a fifth too high. The moduli are Voigt's averages, an upper bound. Neighbours are counted within 1.32 times the cation's usual distance to its three nearest anions, and their means are over the cations. The mean bond length averages each kind of bond's median. The formation energy is from the elements' crystals and molecules, whose runs had their own cutoff and k-meshes, with no correction. The electrons' responses are plain r²SCAN's. The spectrum is of independent electrons on a finer mesh, with the empty bands raised by HSE06's shift. Tauc's line is fitted where α is 30,000 to 200,000 per cm, and no gap is given where it ends well below the cells' lowest transitions. The index is at 633 nm, from ε∞ in a finite field, with that spectrum's dispersion.", "check_against_measurements": {"summary": "Against measurements on dense films and bulk glasses of oxides and oxynitrides, this method's mean error, and its root-mean-square error in a change, were: density 1% low and 5% (45 cases); Young's modulus 18% low and 21% (29 cases); index 1% high and 3% (34 cases); dielectric constant κ 3% low and 37% (76 cases); Tauc gap 13% low and 23% (31 cases, and 1 with no value). Over amorphous materials of all sorts, they were 1% high and 2% for 50 bond lengths, and 1% high and 13% for 53 coordination numbers. No formation energy or thermal conductivity was compared.", "properties": {"density": {"bar": "met", "least_change_taken_as_resolved": "12%"}, "Young's modulus": {"bar": "missed, with an error in a change of 21% (23% among films), against a bar of 11% and 64% for predicting no change", "least_change_taken_as_resolved": "26%"}, "refractive index": {"bar": "missed, with an error in a change of 4.1% among films, against a bar of 3.5% and 19% for predicting no change", "least_change_taken_as_resolved": "7%"}, "dielectric constant κ": {"bar": "missed, with an error in a change of 37% (45% among films), against a bar of 15% and 90% for predicting no change", "least_change_taken_as_resolved": "57%"}, "Tauc gap": {"bar": "missed, with an error in a change of 23%, against a bar of 9% and 39% for predicting no change", "least_change_taken_as_resolved": "26%"}, "mean bond length": {"bar": "missed, with an error in a change of 2.7% among films, against a bar of 2% and 22% for predicting no change", "least_change_taken_as_resolved": "4%"}, "mean coordination number": {"bar": "missed, with an error in a change of 13% (15% among films), against a bar of 10% and 69% for predicting no change", "least_change_taken_as_resolved": "17%"}}}, "atoms_in_the_cell": {"Al": 6, "O": 65, "Ti": 28}, "density_g_per_cm3": 3.756, "youngs_modulus_gpa": 114.792, "mean_coordination": 5.382, "mean_bond_length_angstrom": 1.905, "formation_energy_ev_per_atom": -3.278, "bulk_modulus_gpa": 100.803, "shear_modulus_gpa": 43.807, "failures": [], "structure_from_the_learned_potential": {"cubic_cell_side_angstrom": 10.379, "positions_angstrom": {"Al": [[8.916, 1.579, 6.696], [6.788, 5.049, 2.855], [6.422, 7.327, 8.079], [7.644, 9.649, 0.922], [7.44, 3.689, 5.836], [7.571, 9.887, 8.06]], "O": [[3.773, 3.115, 7.839], [8.797, 7.932, 5.064], [2.059, 10.304, 4.671], [7.232, 3.316, 2.751], [9.774, 1.518, 8.366], [5.467, 6.829, 9.524], [4.826, 4.456, 2.681], [7.551, 5.71, 8.655], [4.135, 3.661, 5.022], [10.338, 4.912, 4.615], [1.95, 2.329, 9.408], [8.771, 10.013, 6.596], [7.867, 2.092, 5.164], [4.594, 0.996, 9.244], [0.021, 7.508, 8.511], [6.125, 3.644, 6.966], [4.137, 6.862, 1.145], [2.609, 0.752, 7.136], [5.933, 9.14, 8.427], [1.509, 0.595, 2.479], [5.861, 6.757, 2.942], [9.521, 6.239, 6.546], [3.016, 4.735, 10.067], [3.695, 6.648, 4.639], [1.789, 4.407, 6.408], [4.479, 9.209, 3.902], [0.071, 1.63, 0.663], [4.245, 1.269, 3.438], [9.774, 6.048, 0.405], [5.086, 1.143, 6.157], [8.29, 3.28, 10.113], [3.845, 8.681, 6.468], [9.492, 0.196, 3.976], [0.803, 9.487, 7.597], [5.892, 9.15, 0.799], [1.8, 6.785, 10.206], [0.112, 8.545, 0.706], [6.467, 9.174, 5.329], [3.234, 8.481, 9.245], [1.117, 7.929, 5.679], [8.259, 10.156, 9.694], [8.186, 8.763, 2.467], [6.887, 0.429, 3.523], [5.52, 3.317, 9.652], [8.092, 8.066, 7.941], [8.954, 3.528, 6.801], [7.394, 5.055, 4.724], [6.648, 5.351, 0.994], [8.378, 6.001, 2.719], [1.942, 2.785, 3.813], [5.89, 6.808, 6.517], [9.91, 2.587, 3.309], [7.243, 1.286, 7.765], [3.416, 10.145, 1.069], [8.02, 0.971, 1.421], [0.275, 1.568, 5.99], [2.394, 8.156, 2.917], [7.893, 7.694, 0.286], [0.743, 4.083, 1.357], [1.523, 10.348, 9.736], [0.043, 7.125, 3.275], [2.222, 5.402, 3.106], [3.258, 2.479, 1.218], [3.581, 5.962, 7.77], [0.245, 4.738, 8.676]], "Ti": [[9.784, 8.292, 6.78], [0.001, 4.673, 6.837], [8.961, 6.138, 4.487], [3.988, 6.068, 2.82], [0.66, 1.212, 4.276], [5.439, 0.275, 4.615], [1.201, 8.5, 9.603], [3.594, 6.542, 9.441], [8.128, 1.902, 3.153], [5.976, 7.211, 1.065], [8.875, 6.782, 9.327], [1.874, 1.185, 0.779], [8.095, 9.469, 4.274], [9.427, 7.424, 1.753], [3.077, 9.927, 2.84], [1.211, 1.076, 8.217], [2.274, 9.548, 6.318], [1.712, 7.074, 4.115], [1.047, 5.059, 10.248], [5.531, 2.059, 7.635], [6.948, 4.37, 9.865], [4.635, 9.684, 9.751], [0.749, 4.005, 3.151], [3.769, 3.004, 3.416], [3.67, 3.021, 9.861], [8.958, 1.562, 10.157], [4.995, 7.84, 5.389], [3.551, 4.415, 6.649]]}}, "structure_relaxed_by_dft": {"cubic_cell_side_angstrom": 10.397, "positions_angstrom": {"Al": [[8.934, 1.583, 6.717], [6.806, 5.057, 2.855], [6.417, 7.357, 8.097], [7.665, 9.654, 0.933], [7.46, 3.701, 5.841], [7.577, 9.908, 8.075]], "O": [[3.779, 3.116, 7.842], [8.81, 7.941, 5.078], [2.087, 10.342, 4.69], [7.263, 3.326, 2.74], [9.788, 1.524, 8.388], [5.469, 6.86, 9.546], [4.852, 4.456, 2.698], [7.555, 5.728, 8.681], [4.133, 3.671, 5.035], [10.322, 4.89, 4.63], [1.986, 2.302, 9.417], [8.777, 10.032, 6.621], [7.902, 2.108, 5.166], [4.625, 1.014, 9.269], [0.01, 7.518, 8.527], [6.129, 3.642, 6.958], [4.129, 6.851, 1.152], [2.636, 0.723, 7.181], [5.932, 9.169, 8.439], [1.517, 0.603, 2.48], [5.869, 6.769, 2.943], [9.556, 6.251, 6.568], [3.004, 4.745, 10.093], [3.694, 6.683, 4.634], [1.792, 4.44, 6.409], [4.487, 9.228, 3.889], [0.077, 1.667, 0.643], [4.26, 1.275, 3.439], [9.784, 6.055, 0.393], [5.117, 1.131, 6.156], [8.292, 3.278, 10.145], [3.859, 8.698, 6.465], [9.54, 0.176, 4.014], [0.797, 9.501, 7.601], [5.909, 9.158, 0.807], [1.794, 6.799, 10.194], [0.101, 8.545, 0.696], [6.477, 9.175, 5.316], [3.237, 8.503, 9.255], [1.105, 7.959, 5.676], [8.264, 10.171, 9.718], [8.227, 8.788, 2.479], [6.924, 0.429, 3.538], [5.518, 3.361, 9.646], [8.09, 8.084, 7.967], [8.957, 3.534, 6.828], [7.4, 5.066, 4.724], [6.654, 5.368, 0.997], [8.391, 6.013, 2.726], [1.945, 2.793, 3.823], [5.895, 6.826, 6.531], [9.945, 2.57, 3.31], [7.258, 1.297, 7.788], [3.421, 10.163, 1.06], [8.059, 0.959, 1.438], [0.293, 1.567, 6.021], [2.37, 8.2, 2.915], [7.903, 7.703, 0.316], [0.758, 4.103, 1.373], [1.492, 10.368, 9.754], [0.05, 7.106, 3.278], [2.23, 5.411, 3.136], [3.254, 2.49, 1.219], [3.599, 5.968, 7.794], [0.262, 4.726, 8.685]], "Ti": [[9.807, 8.299, 6.795], [10.396, 4.673, 6.854], [8.974, 6.145, 4.502], [4.003, 6.062, 2.831], [0.671, 1.21, 4.287], [5.452, 0.274, 4.602], [1.201, 8.525, 9.612], [3.59, 6.554, 9.463], [8.158, 1.914, 3.163], [5.968, 7.221, 1.059], [8.88, 6.805, 9.345], [1.873, 1.191, 0.775], [8.121, 9.482, 4.282], [9.442, 7.422, 1.76], [3.078, 9.944, 2.84], [1.198, 1.068, 8.214], [2.286, 9.563, 6.333], [1.722, 7.101, 4.121], [1.037, 5.072, 10.27], [5.538, 2.061, 7.636], [6.959, 4.385, 9.888], [4.635, 9.716, 9.775], [0.747, 4.016, 3.167], [3.771, 3.01, 3.423], [3.673, 3.036, 9.881], [8.963, 1.559, 10.184], [5.013, 7.851, 5.389], [3.557, 4.423, 6.663]]}}, "run_times": ["melt and quench on the learned potential PET-MAD-S 1.6 (with VASP's single points, to correct its pressure), 6 runs (99 atoms): 7,193 to 10,864 s each on 4 vCPUs (AMD EPYC).", "r²SCAN+rVV10 relaxation in VASP, 6 runs (99 atoms): 450 to 2,067 s each on 16 vCPUs (AMD EPYC, Intel Xeon).", "r²SCAN response to a field in VASP, 4 runs (99 atoms): 736 to 1,380 s each on 16 vCPUs (AMD EPYC, Intel Xeon).", "r²SCAN+rVV10 force constants in VASP, 4 runs (99 atoms): 692 to 1,375 s each on 16 vCPUs (AMD EPYC).", "r²SCAN+rVV10 elastic constants in VASP, 6 runs (99 atoms): 1,104 to 3,248 s each on 16 vCPUs (AMD EPYC, Intel Xeon).", "HSE06 levels in VASP, 4 runs (99 atoms): 232 to 414 s each on 16 vCPUs (AMD EPYC, Intel Xeon).", "r²SCAN optical spectrum in VASP, 4 runs (99 atoms): 473 to 769 s each on 16 vCPUs (AMD EPYC, Intel Xeon)."]}